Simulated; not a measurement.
{"formula": "FePS", "space_group": "Pmn2_1", "property": "phonon spectrum", "method": {"name": "harmonic phonons by finite displacements in r²SCAN", "program": "The DFT code for the forces and phonopy 4.13 for the interpolation, with our own scripts for the force constants and sums", "known_error": "In our tests on crystals that r²SCAN makes magnetic metals, the highest optical frequency at Γ, without any longitudinal shift, was typically 4% from the measured one and at worst 19% (12 crystals), but it gave a stable ferromagnet (hcp Co) a large imaginary mode in two programs."}, "notes": ["The force constants are from frozen waves at 9 distinct wavevectors, on a superlattice that is at least 11 Å across.", "The electrons are smeared by 0.15 eV, which weakens any anomaly that comes from the Fermi surface.", "The sums over the modes are given whether or not the crystal survives to each temperature, and leave out anharmonicity, thermal expansion, the electrons' part and the spins' part.", "The k-points can move a metal's low modes far: in our tests a denser mesh raised one by half in one metal, and made a large imaginary one real in another.", "The spectrum is that of this magnetic state, and weak moments that the real metal lacks could hide an instability.", "An instability that the Fermi surface causes between the calculated wavevectors could be missed, as could a weak one to a uniform strain.", "The Debye temperature is that of a Debye spectrum with the same mean frequency, and can lie far from the usual one, which rests on the sound waves.", "The dispersion's lines are in the reciprocal axes of the conventional cell, and run from Γ up to the wave that doubles the primitive cell. A point with * is interpolated, which is least sure for the lowest branches, and can make a real mode imaginary.", "Wavevectors q are in the reciprocal axes of the conventional cell.", "The remaining notes are on the crystal's structure and ground state.", "r²SCAN can give a metal moments that are too large, or that the real one lacks, and can choose the wrong order."], "structure": {"cell": {"a": 3.138, "b": 5.537, "c": 4.639}, "sites": [["Fe", "2a", 0, 0.2495, 0], ["P", "2a", 0, 0.6191, 0.1867], ["S", "2a", 0, 0.8722, 0.8239]], "relaxed_in": "r²SCAN", "starting_structure": "a calculated one from the Open Quantum Materials Database"}, "values": {"has_imaginary_modes": false, "highest_frequency_cm-1": 456, "optical_frequencies_at_gamma_cm-1": [233, 252, 261, 276, 289, 307, 319, 336, 339, 385, 392, 398, 417, 443, 453], "frequencies_at_zone_boundary_cm-1": {"q = (0, 1/2, 0)": [134, 142, 157, 164, 233, 259, 272, 273, 305, 319, 327, 328, 390, 399, 409, 425, 448, 449], "q = (0, 0, 1/2)": [176, 176, 187, 187, 258, 258, 264, 264, 297, 297, 308, 308, 393, 393, 407, 407, 453, 453], "q = (1/2, 0, 1/2)": [176, 176, 224, 224, 287, 287, 324, 324, 344, 344, 364, 364, 384, 384, 412, 412, 420, 420], "q = (0, 1/2, 1/2)": [181, 181, 210, 210, 257, 257, 262, 262, 301, 301, 302, 302, 390, 390, 409, 409, 454, 454], "q = (1/2, 0, 0)": [209, 209, 260, 260, 270, 270, 304, 304, 335, 335, 357, 357, 386, 386, 411, 411, 432, 432], "q = (1/2, 1/2, 1/2)": [226, 226, 240, 240, 275, 275, 286, 286, 337, 337, 369, 369, 380, 380, 410, 410, 434, 434], "q = (1/2, 1/2, 0)": [236, 236, 247, 247, 277, 277, 315, 315, 328, 328, 363, 363, 374, 374, 416, 416, 427, 427]}, "dispersion_cm-1": {"(ζ, 0, 0)": {"ζ = 0": [0, 0, 0, 233, 252, 261, 276, 289, 307, 319, 336, 339, 385, 392, 398, 417, 443, 453], "ζ = 1/8*": [64, 70, 79, 232, 258, 280, 291, 302, 304, 334, 337, 337, 385, 393, 396, 415, 444, 450], "ζ = 1/4*": [124, 139, 150, 234, 273, 284, 313, 315, 317, 337, 337, 366, 383, 391, 398, 416, 438, 446], "ζ = 3/8*": [174, 198, 216, 255, 263, 291, 300, 312, 328, 343, 349, 372, 383, 388, 403, 423, 424, 440], "ζ = 1/2": [209, 209, 260, 260, 270, 270, 304, 304, 335, 335, 357, 357, 386, 386, 411, 411, 432, 432]}, "(0, ζ, 0)": {"ζ = 0": [0, 0, 0, 233, 252, 261, 276, 289, 307, 319, 336, 339, 385, 392, 398, 417, 443, 453], "ζ = 1/8*": [34, 45, 69, 222, 245, 262, 281, 287, 307, 320, 333, 339, 385, 394, 399, 418, 443, 453], "ζ = 1/4*": [69, 87, 133, 199, 225, 265, 281, 293, 301, 321, 327, 336, 386, 398, 405, 421, 441, 454], "ζ = 3/8*": [103, 126, 171, 178, 210, 268, 276, 282, 301, 320, 325, 331, 388, 399, 408, 425, 442, 453], "ζ = 1/2": [134, 142, 157, 164, 233, 259, 272, 273, 305, 319, 327, 328, 390, 399, 409, 425, 448, 449]}, "(0, 0, ζ)": {"ζ = 0": [0, 0, 0, 233, 252, 261, 276, 289, 307, 319, 336, 339, 385, 392, 398, 417, 443, 453], "ζ = 1/8*": [51, 57, 75, 236, 256, 259, 271, 288, 295, 321, 331, 335, 387, 396, 397, 419, 443, 451], "ζ = 1/4*": [101, 107, 145, 228, 262, 262, 264, 267, 288, 320, 322, 324, 390, 393, 403, 429, 434, 454], "ζ = 3/8*": [145, 147, 199, 204, 239, 260, 268, 271, 295, 306, 307, 318, 392, 393, 403, 419, 443, 456], "ζ = 1/2": [176, 176, 187, 187, 258, 258, 264, 264, 297, 297, 308, 308, 393, 393, 407, 407, 453, 453]}}, "density_of_states": {"bin_width_cm-1": 25, "percent_of_modes": [0, 0, 0, 1, 1, 2, 3, 5, 6, 6, 9, 9, 11, 9, 6, 11, 11, 10, 1]}, "mean_frequency_cm-1": 316, "mean_frequency_by_element_cm-1": {"Fe": 275, "P": 337, "S": 337}, "debye_temperature_of_the_mean_frequency_K": 607, "widest_gap_cm-1": 0, "zero_point_energy_meV_per_atom": 58.9, "vibrational_free_energy_meV_per_atom": {"50 K": 59, "100 K": 58, "200 K": 51, "298 K": 37, "600 K": -46, "1000 K": -214}, "vibrational_entropy_J_per_K_mol_atoms": {"50 K": 0.3, "100 K": 2.6, "200 K": 10.6, "298 K": 18.0, "600 K": 33.7, "1000 K": 46.0}, "isochoric_heat_capacity_J_per_K_mol_atoms": {"50 K": 1.1, "100 K": 6.6, "200 K": 16.4, "298 K": 20.4, "600 K": 23.7, "1000 K": 24.5}, "isochoric_specific_heat_at_298_K_J_per_g_K": 0.516, "mean_on_site_force_constant_N_per_m": {"Fe": 270, "P": 222, "S": 227}, "rms_displacement_along_one_axis_at_298_K_Å": {"Fe": 0.053, "P": 0.059, "S": 0.058}, "rms_displacement_along_one_axis_at_0_K_Å": {"Fe": 0.035, "P": 0.042, "S": 0.041}, "rms_displacement_by_axis_at_298_K_Å": {"Fe": {"a": 0.059, "b": 0.049, "c": 0.051}, "P": {"a": 0.064, "b": 0.055, "c": 0.058}, "S": {"a": 0.061, "b": 0.055, "c": 0.056}}}, "ground_state": {"method": "r²SCAN", "program": "dft", "energy_above_hull_meV_per_atom": 20, "magnetic_order": "antiferromagnetic"}, "notes_on_the_results": {"notes": ["The zone's boundary is listed only where a wave doubles the cell. The softest mode there has 50% of its kinetic energy on Fe and 41% on P, and moves the atoms mostly along a. P moves furthest.", "The spectrum has no gap wider than 6 cm⁻¹.", "The forces are those of its calculated antiferromagnetic order at 0 K.", "The remaining notes are on the crystal's structure and ground state.", "The crystal lies 20 meV per atom above another structure of this formula, one from our own calculations in space group P2_1/c."]}, "run_times": {"this_property": ["r²SCAN single point, 72 runs (spin-polarised): from 33 s (12 atoms, 576 k-points) to 9.8 min (48 atoms, 144 k-points) on 16 vCPUs, summing to 3.5 h.", "phonopy, phonon spectrum and thermal properties from given force constants (6 atoms): 2 s on 4 vCPUs (AMD EPYC).", "phonopy, phonon density of states from given force constants (6 atoms): 2 s on 4 vCPUs (AMD EPYC).", "phonopy, phonon dispersion from given force constants (6 atoms): 2 s on 4 vCPUs (AMD EPYC).", "Together these used 57 vCPU-hours."]}}